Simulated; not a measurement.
{"formula": "CdVO3", "space_group": "Pnma", "property": "band gap and magnetic moments under pressure", "method": {"name": "r²SCAN+U (U = 1 eV on V), from cells of slightly less and more volume with the shape and atoms relaxed, at 0 K", "program": "dft", "known_error": "In our tests of r²SCAN on nine mostly stiff crystals without moments, the gap's dE/d ln V was on average 1.0 eV from the measured one and its dE/dP 7 meV per GPa, though a soft crystal's error per GPa can be many times that, and those tests say nothing of a magnet's slopes."}, "notes": ["The remaining notes are on the crystal's structure and ground state.", "r²SCAN+U can choose the wrong magnetic order, or give one to a crystal that really has none.", "A U can give moments to a compound with one d electron that really has none, as it does the metal SrVO₃, and VO₂, whose ions really pair."], "caution": "Some of these results are doubtful; see the notes after them.", "values": {"gap_slope_with_pressure_meV_per_GPa": -13.0, "gap_slope_with_log_volume_eV": 1.15, "least_direct_gap_slope_with_log_volume_eV": -0.29, "log_moment_slope_with_log_volume": 0.14, "hydrostatic_bulk_modulus_GPa": 88.8}, "structure": {"cell": {"a": 14.31, "b": 3.574, "c": 5.254}, "sites": [["Cd", "4c", 0.1802, 0.25, 0.127], ["V", "4c", 0.4186, 0.25, 0.0807], ["O", "4c", 0.056, 0.25, 0.4556], ["O", "4c", 0.3071, 0.25, 0.8874], ["O", "4c", 0.3889, 0.25, 0.3878]], "relaxed_in": "r²SCAN+U (U = 1 eV on V)", "starting_structure": "a measured one from the Crystallography Open Database"}, "ground_state": {"method": "r²SCAN+U", "program": "dft", "energy_above_hull_meV_per_atom": 0, "band_gap_eV": 1.34, "magnetic_order": "ferromagnetic"}, "notes_on_the_results": {"notes": ["With 2% less and more volume (steps of 0.02 in ln V), and the shape and atoms relaxed, in the same magnetic order, the pressure changes by +1.84 and −1.71 GPa, which is a bulk modulus of 88.8 GPa. Each 1% of volume changes a by 0.37%, b by 0.05% and c by 0.58%.", "The r²SCAN+U gap changes by −21 meV when squeezed and by +25 meV when stretched, so dE/d ln V is 1.15 eV and dE/dP is −13.0 meV per GPa.", "The least direct gap changes by +4 meV when squeezed and by −7 meV when stretched, so its dE/d ln V is −0.29 eV and its dE/dP is 3.2 meV per GPa.", "The integral of the spin density's size, which is 0.25 μB per atom, changes by −0.29% when squeezed and by +0.27% when stretched, so d ln m/d ln V is 0.14. The net moment doesn't change.", "A slope of under 1 eV in the volume is within the method's error, so even its sign is unsure."]}, "run_times": {"this_property": ["r²SCAN+U relaxation in a fixed cell, 6 runs (20 atoms, 140 k-points, spin-polarised): from 36 s (4 steps) to 72 s (6 steps) on 16 vCPUs (AMD EPYC), summing to 4.7 min.", "r²SCAN+U single point with band energies, 3 runs (20 atoms, 140 k-points, bands at 56 k-points, spin-polarised): 20 to 27 s each on 16 vCPUs (AMD EPYC), summing to 69 s.", "Together these used 93 vCPU-minutes."]}}